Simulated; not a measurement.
{"formula": "Mo2Fe5AlB2", "space_group": "P4/mbm", "property": "altermagnetism and spin splitting", "method": {"name": "r²SCAN", "program": "dft", "known_error": "Its classing of a given order agreed with a second analysis for all 137 antiferromagnets in our tests, so it is as sure as the calculated order and structure."}, "notes": ["In the calculated order, spins are opposed in all of the Fe1–Fe2 pairs at 2.51 Å and in none of the Fe2–Fe2 pairs at 2.64 Å. An element's sites are numbered as they come in the structure. The real crystal's pattern can be another.", "The remaining notes are on the crystal's structure and ground state.", "r²SCAN puts the magnetic metals Cr, Fe and Co too low in energy beside many of their compounds, so one that has been made can seem unstable, most of all where that element is among its competing phases.", "r²SCAN can give a metal moments that are too large, or that the real one lacks, and can choose the wrong order."], "caution": "The crystal's structure or ground state is in some doubt; see the notes after the results.", "structure": {"cell": {"a": 8.676, "c": 2.811}, "sites": [["Mo", "4g", 0.1782, 0.6782, 0], ["Fe", "2c", 0, 0.5, 0.5], ["Fe", "8j", 0.0661, 0.2189, 0.5], ["Al", "2a", 0, 0, 0], ["B", "4g", 0.3777, 0.8777, 0]], "relaxed_in": "r²SCAN", "starting_structure": "a calculated one from the Alexandria database"}, "values": {"is_altermagnet": false, "largest_spin_moment_within_a_sphere_μB": 1.14}, "ground_state": {"method": "r²SCAN", "program": "dft", "energy_above_hull_meV_per_atom": 190, "magnetic_order": "antiferromagnetic"}, "notes_on_the_results": {"notes": ["It isn't an altermagnet, since a translation takes one spin's atoms to the other's, which makes the two spins' bands the same at every k-point. None of the orders that were searched is one.", "The remaining notes are on the crystal's structure and ground state.", "Against the structure on which the magnetic orders were first compared, the lowest one's relaxation strains the crystal by up to 1.4%."]}}